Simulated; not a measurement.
{"formula": "Rb2CeBiSe4", "space_group": "P2/m", "property": "effective masses", "method": {"name": "r²SCAN+rVV10 without spin–orbit coupling or phonons, as the bare bands' conductivity masses, averaged over each edge's carriers at 300 K", "program": "The DFT code and BoltzTraP2 26.3.1", "known_error": "We have no test on magnets or on bands as narrow as its holes', whose masses depend strongly on the functional, and whose real carriers often hop as small polarons."}, "notes": ["A carrier's mass is the harmonic mean over directions.", "The distance to the next band is the least at one k-point, among the states within 0.1 eV of the edge.", "Spin–orbit coupling on its heavy atoms can change the masses markedly.", "The moments are held in their order, which a real crystal may have lost at 300 K. Another order, even of nearly the same energy, can halve or double a heavy mass.", "Values are capped at 50 mₑ. A heavier mass is only rough, and the interpolation's noise can make it far too light.", "The remaining notes are on the crystal's structure and ground state.", "r²SCAN leaves the 4f electron of trivalent Ce at the Fermi level, which can make an insulator a metal. A partly filled 4f shell has several states in r²SCAN, and a calculation can end in one that is up to 0.1 eV per atom above the lowest.", "The ground state leaves out spin–orbit coupling, which may narrow or close its gap.", "Beside the open 4f shell of trivalent Ce, Eu or Yb, the gap in r²SCAN+rVV10 usually opens at the 4f levels, and was 4 to 8 times too narrow in our tests on five oxides.", "r²SCAN+rVV10 can choose the wrong magnetic order, or give one to a crystal that really has none."], "caution": "Some of these results are doubtful; see the notes after them.", "structure": {"cell": {"a": 7.522, "b": 4.344, "c": 8.287, "beta": 107.57}, "sites": [["Rb", "1a", 0, 0, 0], ["Rb", "1e", 0.5, 0.5, 0], ["Ce", "1f", 0, 0.5, 0.5], ["Bi", "1g", 0.5, 0, 0.5], ["Se", "2m", 0.2365, 0, 0.7041], ["Se", "2n", 0.267, 0.5, 0.2956]], "relaxed_in": "r²SCAN+rVV10", "starting_structure": "a calculated one from the Alexandria database"}, "values": {"electron_mass_mₑ": 0.41, "electron_masses_by_direction_mₑ": {"along b": 0.19, "at 6° from the normal to the bc plane": 0.65, "at 6° from c": 1.5}, "electron_density_of_states_mass_mₑ": 0.6, "effective_density_of_conduction_states_at_300_K_per_cm3": 1.2e+19, "distance_to_the_next_conduction_band_of_its_spin_eV": 0.02, "hole_mass_mₑ": "over 50", "hole_masses_by_direction_mₑ": {"along b": 32, "along a": "over 50", "normal to the ab plane": "over 50"}, "hole_density_of_states_mass_mₑ": 17, "effective_density_of_valence_states_at_300_K_per_cm3": 1.7e+21, "distance_to_the_next_valence_band_of_its_spin_eV": 1.45}, "ground_state": {"method": "r²SCAN+rVV10", "program": "dft", "energy_above_hull_meV_per_atom": 0, "magnetic_order": "antiferromagnetic", "kind_of_order_is_decided_in_this_method": false}, "notes_on_the_results": {"notes": ["Holes: 31.6 mₑ along b, 2900 along a and over 100000 normal to the ab plane, with a harmonic mean of 94. Their density-of-states mass, with all bands and valleys, is 16.6 mₑ. At the edge's own wavevector, the next band of its spin lies 1.45 eV lower. Among the states within 0.1 eV of the edge, that vertical distance is no smaller.", "The gap of these bands, 0.66 eV, is well under HSE06's, 2.40, so a light band's mass is probably too light.", "The conduction band may be cerium's 4f, which r²SCAN misplaces.", "The magnetic cell is twice as large as the crystal's primitive cell. That folds the bands, so the next band can be the same one, brought from another wavevector.", "The remaining notes are on the crystal's structure and ground state.", "The magnetic order is undecided, since the states that were compared may fill their orbitals differently."]}, "run_times": {"this_property": ["r²SCAN+rVV10 single point with band energies, 7 runs (16 atoms, 80 k-points, spin-polarised): from 4.2 min (bands at 256 k-points) to 9.9 min (bands at 320 k-points) on 16 vCPUs (Intel Xeon), summing to 41 min.", "BoltzTraP2, band interpolation and Boltzmann transport (16 atoms, 8 bands, 630 irreducible k-points): 21 s on 4 vCPUs (AMD EPYC).", "Together these used 11 vCPU-hours."]}}